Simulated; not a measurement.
{"what": "The passage of one Zn atom through monolayer 1H-MoTe₂ with one Te vacancy in the upper face.", "series": ["Metals through monolayer 1H-MoTe₂ with one Te vacancy in the upper face (the metal changes)", "Zn through openings in monolayer 1H-MoTe₂ (the opening changes)", "Zn through sheets with one chalcogen vacancy in the upper face (the sheet changes)"], "method": "Plane-wave PAW DFT in our DFT code, with a smooth cutoff about 450 eV, Gaussian smearing of 0.01 eV, a dipole correction and a search for lower electronic states at each minimum and top. Structures, and every value that names no other method, are from r²SCAN+rVV10 on Γ alone, at its own lattice constant. The values of HSE06+rVV10, rev-vdW-DF2, RPBE are single points at those structures, and not their own minima or saddles. HSE06's rVV10 has our DFT code's own fitted damping. RPBE has no dispersion. Each value under energies includes the change that r²SCAN+rVV10 gave on a Γ-centred 3×3 k-mesh. The periodic cell is neutral, with one guest, and the sheet free-standing, with no substrate, metal film or field. Energies are static, with no zero-point or thermal terms, and with collinear spin and no spin–orbit coupling.", "search": "The learned potential PET-MAD-S 1.6 proposed the structures: it dropped the atom on up to ten spots of each face (or of one, where they're alike) and put it at 16 random places in the sheet, all within 2.6 Å of the defect's middle, and relaxed 14 ways through, of which 2 had their minima relaxed in DFT. The minima and tops given here were then relaxed in r²SCAN+rVV10, with every atom free and the cell fixed, the tops by a climbing elastic band. The atom was also dropped into the widest channel in r²SCAN+rVV10 itself. The path is the lowest over all those hops, which may be joined through copies by symmetry. Hops that looked far lower than the highest weren't climbed. No path was tried on which the atom stays behind in place of one of the sheet's, so a lower route may exist.", "lab_check": "The barriers are unchecked, as we found no measured one for a metal's passage through a known opening. Against related measurements, mostly on supported sheets or bulk crystals, r²SCAN+rVV10 missed two of our marks. Taking a top under the free atom's energy plus 0.3 eV as passable, it gave 4 of 5 reported outcomes (3 of them inferred with DFT's help), but not the only one that was blocked, Au at bilayer silica. For K on graphene it gave a binding 46% (0.46 eV) stronger, and a height just over 7% lower, than those on graphite, against marks of 25% and 7%. It met our marks on 6 bond lengths in graphene's holes (1.2% off on average; 4 are EXAFS fits of N-doped carbon powders) and on adatoms' sites and magnetism (5 of 6 right, but not Co's site).", "known_errors": "The search can miss a lower path or minimum. A second one, with other random starts and twice the effort, moved 5 of 58 random cases' barriers by over 0.1 eV: one down by 0.4 eV (53%), and four up by 8 to 14%. Another learned potential led DFT to a barrier over 0.1 eV lower in 2 of 27 (by 4 to 5%), and to such a deeper minimum in 1 of 28 (by 7% of its binding). Cells about twice as large moved 10 barriers by 0.05 eV on average (1.5% of their mean, but 45% of the smallest), and their binding energies by up to 7%, though the cases that depend most on the k-mesh weren't among them. In 4 cases VASP, on the same structures, differed by up to 0.02 eV in the barrier (at most 8%) and up to 0.13 eV in the binding energy (29% of that one).", "definitions": "A minimum counts if the guest has pulled none of the sheet's atoms from its place and lies within 3.4 Å of the defect's axis, or else only where no other was found. A landing is the lowest such one that an atom dropped from that side relaxed into, which can lie within the sheet, or at which the proposed paths stopped at over 2.3 Å from the middle on that side, if the way from there has the same top. A barrier is the path's top over that landing, so it leaves out the energy to get away again afterwards. The binding energy is the free atom's and the empty sheet's, less that of the deepest minimum that counts, which needn't lie on the path. A height is over the sheet's middle plane, as that lies about the atom. The solid metal is hcp Zn.", "empty_sheet": {"cell": "Mo21Te41", "unstrained_lattice_constant_A": 3.54, "faces_are_alike": false, "widest_straight_channel_radius_to_the_nuclei_A": 1.93, "cell_moment_muB": {"r²SCAN+rVV10": 0.0, "HSE06+rVV10": 0.0, "rev-vdW-DF2": 0.0, "RPBE": 0.0}, "highest_filled_and_lowest_empty_level_from_the_upper_vacuum_eV": {"r²SCAN+rVV10": [-5.1, -4.12], "HSE06+rVV10": [-5.35, -3.97]}, "about": "This is the lowest form that was found from starts near the plain cut. One whose atoms have hopped to other sites could be lower.", "largest_move_as_the_opening_relaxed_A": 0.22}, "free_atom_moment_muB": {"r²SCAN+rVV10": 0.0, "HSE06+rVV10": 0.0, "rev-vdW-DF2": 0.0, "RPBE": 0.0}, "outcome": "In r²SCAN+rVV10 the cell's moment is 2 μB at the upper landing and 0 at the top, so the barrier assumes that the spin changes freely on the way.", "energies": {"barrier_from_above_eV": {"r²SCAN+rVV10": 2.84, "HSE06+rVV10": 3.18, "rev-vdW-DF2": 2.77, "RPBE": 2.74}, "barrier_from_below_eV": {"r²SCAN+rVV10": 1.17, "HSE06+rVV10": 1.26, "rev-vdW-DF2": 1.66, "RPBE": 1.88}, "binding_energy_eV": {"r²SCAN+rVV10": 1.86, "HSE06+rVV10": 2.16, "rev-vdW-DF2": 1.24, "RPBE": 0.74}, "top_over_the_free_atom_eV": {"r²SCAN+rVV10": 0.97, "HSE06+rVV10": 1.02, "rev-vdW-DF2": 1.53, "RPBE": 2.0}, "deepest_minimum_over_the_solid_metal_eV": {"r²SCAN+rVV10": -0.18}, "top_over_the_solid_metal_eV": {"r²SCAN+rVV10": 2.66}, "deepest_minimum_over_an_adatom_on_the_perfect_sheet_eV": {"r²SCAN+rVV10": -1.65, "HSE06+rVV10": -1.91, "rev-vdW-DF2": -1.1, "RPBE": -0.87}, "top_over_an_adatom_on_the_perfect_sheet_eV": {"r²SCAN+rVV10": 1.18, "HSE06+rVV10": 1.28, "rev-vdW-DF2": 1.67, "RPBE": 1.87}}, "agreement": {"barrier_from_above": "The 4 functionals span 0.44 eV (15% of r²SCAN+rVV10's value), and agree on the sign.", "binding_energy": "The 4 functionals span 1.42 eV (76% of r²SCAN+rVV10's value), and agree on the sign.", "top_over_the_free_atom": "The 4 functionals span 1.03 eV (106% of r²SCAN+rVV10's value), and agree on the sign."}, "rates": {"about": "log₁₀ of the passages a second of an atom at the upper landing, by Arrhenius's law with an assumed, and not calculated, attempt frequency of 10¹³ per second. It leaves out getting away on the far side, and the atom's leaving by easier ways.", "at_100_C": {"r²SCAN+rVV10": -25.4, "HSE06+rVV10": -29.9, "rev-vdW-DF2": -24.4, "RPBE": -24.0, "spread_in_decades": 5.9}, "at_400_C": {"r²SCAN+rVV10": -8.3, "HSE06+rVV10": -10.8, "rev-vdW-DF2": -7.7, "RPBE": -7.5, "spread_in_decades": 3.3}}, "landing_from_above": {"height_A": 1.54, "nearest_neighbours_A": {"Mo": [2.62, 2.62, 2.62]}, "guest_hirshfeld_moment_muB": 0.18, "guest_bader_charge_e": 0.12, "largest_move_of_a_sheet_atom_A": 0.22, "cell_moment_muB": {"r²SCAN+rVV10": 2.0, "HSE06+rVV10": 2.0, "rev-vdW-DF2": 2.0, "RPBE": 2.0}, "highest_filled_and_lowest_empty_level_from_the_upper_vacuum_eV": {"r²SCAN+rVV10": [-4.99, -4.21], "HSE06+rVV10": [-5.26, -4.06]}}, "landing_from_below": {"height_A": -4.6, "nearest_neighbours_A": {"Te": [3.45, 3.45, 3.47]}, "guest_hirshfeld_moment_muB": 0.0, "guest_bader_charge_e": 0.04, "largest_move_of_a_sheet_atom_A": 0.03, "cell_moment_muB": {"r²SCAN+rVV10": 0.0, "HSE06+rVV10": 0.0, "rev-vdW-DF2": 0.0, "RPBE": 0.0}, "highest_filled_and_lowest_empty_level_from_the_upper_vacuum_eV": {"r²SCAN+rVV10": [-5.1, -4.13], "HSE06+rVV10": [-5.35, -3.97]}}, "top_of_the_path": {"height_A": -1.91, "nearest_neighbours_A": {"Te": [2.37, 2.47, 2.72], "Mo": [2.5]}, "guest_hirshfeld_moment_muB": 0.0, "guest_bader_charge_e": 0.32, "sheet_bonds_opened": ["Mo–Te from 2.71 to 4.31 Å"], "largest_move_of_a_sheet_atom_A": 1.05, "cell_moment_muB": {"r²SCAN+rVV10": 0.0, "HSE06+rVV10": 0.0, "rev-vdW-DF2": 0.0, "RPBE": 0.0}, "highest_filled_and_lowest_empty_level_from_the_upper_vacuum_eV": {"r²SCAN+rVV10": [-4.95, -4.35], "HSE06+rVV10": [-5.21, -4.26]}, "energy_of_bending_the_sheet_alone_eV": 2.99}, "path": {"about": "From above to below, in r²SCAN+rVV10, without the finer mesh. Energies count from the landing from above, and the images' include the smearing's entropy.", "steps": [{"minimum_eV": 0.0, "height_A": 1.54, "nearest_neighbours_A": {"Mo": [2.62, 2.62, 2.62]}}, {"hop": "climbed", "top_eV": 1.99, "images_height_A": [1.54, 1.65, 1.62, 1.53, 1.32, 1.06], "images_eV": [0.0, 0.3, 1.25, 2.02, 1.65, 1.48], "images_cell_moment_muB": [2.0, 2.0, 0.0, 0.0, 0.0, 0.0]}, {"minimum_eV": 1.48, "height_A": 1.06, "nearest_neighbours_A": {"Te": [2.58], "Mo": [2.58, 2.76, 2.93]}}, {"hop": "climbed", "top_eV": 2.77, "images_height_A": [1.06, 0.39, -0.31, -0.7, -1.38, -1.91, -2.58, -3.44, -4.6], "images_eV": [1.48, 1.8, 1.98, 2.04, 2.58, 2.77, 2.73, 2.08, 1.63], "images_cell_moment_muB": [0.0, 0.0, 0.0, 0.0, 0.0, 0.0, 0.0, 0.0, 0.0]}, {"minimum_eV": 1.63, "height_A": -4.6, "nearest_neighbours_A": {"Te": [3.45, 3.45, 3.47]}}], "crosses_this_far_from_the_axis_A": 1.9, "higher_paths_tops_eV": [3.27]}, "structures": {"about": "Cartesian positions in Å, from r²SCAN+rVV10, of the guest and of 24 of the sheet's atoms about its way.", "cell": [[15.928, 3.065, 0.0], [-10.619, 12.261, 0.0], [0.0, 0.0, 18.0]], "empty": ["Mo -1.62 0.94 -0.09", "Te 0.00 0.00 -2.02", "Mo -3.53 4.06 0.01", "Te -1.71 2.95 1.76", "Te -1.78 3.03 -1.82", "Mo 3.49 -2.02 -0.03", "Mo 1.62 0.93 -0.09", "Te 3.41 0.00 1.76", "Te 3.51 0.03 -1.82", "Mo 0.00 4.03 -0.03", "Te 1.71 2.94 1.76", "Te 1.78 3.02 -1.81", "Mo -1.76 -5.09 0.01", "Mo -3.49 -2.02 -0.03", "Te -1.70 -2.95 1.76", "Te -1.73 -3.06 -1.82", "Mo -5.28 1.03 0.02", "Te -3.40 0.01 1.76", "Te -3.51 0.03 -1.81", "Te -5.29 3.06 1.82", "Te -5.32 3.07 -1.76", "Mo -0.01 -1.87 -0.09", "Te 1.69 -2.94 1.76", "Te 1.72 -3.06 -1.81"], "landing_from_above": ["Zn 0.00 0.00 1.50", "Mo -1.81 1.05 -0.08", "Te 0.00 0.00 -1.82", "Mo -3.50 4.09 0.01", "Te -1.74 3.02 1.80", "Te -1.78 3.09 -1.85", "Mo 3.50 -2.02 -0.01", "Mo 1.81 1.04 -0.08", "Te 3.48 0.00 1.80", "Te 3.56 0.00 -1.85", "Mo 0.00 4.04 -0.01", "Te 1.74 3.02 1.79", "Te 1.78 3.08 -1.84", "Mo -1.79 -5.08 0.01", "Mo -3.50 -2.02 -0.01", "Te -1.74 -3.02 1.80", "Te -1.78 -3.08 -1.85", "Mo -5.30 0.99 0.01", "Te -3.48 0.00 1.79", "Te -3.56 0.00 -1.84", "Te -5.29 3.06 1.79", "Te -5.31 3.07 -1.76", "Mo 0.00 -2.09 -0.07", "Te 1.74 -3.02 1.79", "Te 1.78 -3.09 -1.84"], "landing_from_below": ["Zn -1.93 1.11 -4.68", "Mo -1.62 0.95 -0.13", "Te 0.01 -0.01 -2.03", "Mo -3.53 4.06 0.01", "Te -1.71 2.94 1.75", "Te -1.78 3.05 -1.83", "Mo 3.49 -2.02 -0.03", "Mo 1.62 0.93 -0.09", "Te 3.40 0.01 1.76", "Te 3.51 0.03 -1.81", "Mo 0.00 4.03 -0.03", "Te 1.71 2.94 1.76", "Te 1.79 3.02 -1.81", "Mo -1.76 -5.09 0.02", "Mo -3.49 -2.02 -0.03", "Te -1.70 -2.95 1.76", "Te -1.73 -3.06 -1.82", "Mo -5.28 1.03 0.02", "Te -3.39 0.01 1.74", "Te -3.52 0.02 -1.82", "Te -5.29 3.06 1.82", "Te -5.32 3.08 -1.77", "Mo -0.01 -1.87 -0.09", "Te 1.69 -2.94 1.76", "Te 1.72 -3.06 -1.81"], "top_of_the_path": ["Zn -2.02 0.29 -2.11", "Mo -1.01 0.93 0.09", "Te 0.42 -0.07 -2.26", "Mo -3.56 4.02 0.02", "Te -1.67 2.94 1.83", "Te -1.73 2.97 -1.68", "Mo 3.53 -2.01 0.01", "Mo 1.68 1.01 -0.06", "Te 3.43 0.01 1.81", "Te 3.63 0.05 -1.75", "Mo 0.05 4.09 0.04", "Te 1.73 2.97 1.84", "Te 1.83 3.10 -1.75", "Mo -1.75 -5.05 -0.03", "Mo -3.58 -2.02 -0.27", "Te -1.76 -2.84 1.60", "Te -1.72 -3.08 -1.94", "Mo -5.41 1.04 -0.13", "Te -3.33 0.07 1.43", "Te -4.30 -0.23 -2.44", "Te -5.30 2.98 1.79", "Te -5.35 3.12 -1.81", "Mo 0.00 -1.84 -0.22", "Te 1.63 -2.91 1.71", "Te 1.81 -3.10 -1.82"]}, "run_times": ["relaxation with r²SCAN+rVV10 in our DFT code (3 atoms): 9 s on 8 vCPUs (AMD EPYC).", "starting structures, relaxed by the learned potential PET-MAD-S 1.6 (62 atoms): 33 s on 4 vCPUs (AMD EPYC).", "r²SCAN+rVV10 relaxations in our DFT code, with searches for lower electronic states, 23 runs (62 to 63 atoms): 121 to 601 s each on 16 vCPUs (AMD EPYC, AMD EPYC 9755, Intel Xeon).", "a search for resting places and paths, by the learned potential PET-MAD-S 1.6 (63 atoms): 630 s on 8 vCPUs (AMD EPYC).", "r²SCAN+rVV10 climbing elastic band in our DFT code, with a search for lower electronic states at its top, 3 runs (63 atoms): 2,629 to 6,753 s each on 16 vCPUs (AMD EPYC, Intel Xeon).", "single points in our DFT code, with searches for lower electronic states, by r²SCAN+rVV10, rev-vdW-DF2, RPBE, 5 runs (1 to 63 atoms): 27 to 3,054 s each on 16 vCPUs (AMD EPYC, Intel Xeon).", "HSE06+rVV10 single point in our DFT code, started from r²SCAN+rVV10's, with searches for lower electronic states, 3 runs (63 atoms): 49 to 106 s each on one H100.", "single points in our DFT code, with searches for lower electronic states, by r²SCAN+rVV10 (62 atoms): 434 s on 16 vCPUs (Intel Xeon).", "HSE06+rVV10 single point in our DFT code, started from r²SCAN+rVV10's, with searches for lower electronic states, 2 runs (1 to 62 atoms): 12 to 49 s each on one H200.", "r²SCAN+rVV10 relaxation of the solid metal in our DFT code (2 atoms): 20 s on 8 vCPUs (AMD EPYC)."]}